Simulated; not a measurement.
{"formula": "Fe2TiO4", "space_group": "C2/c", "property": "band gap and magnetic moments under pressure", "method": {"name": "r²SCAN+U (U = 2.5 eV on Fe and 1.4 eV on Ti), from cells of slightly less and more volume with the shape and atoms relaxed, at 0 K", "program": "dft", "known_error": "In our tests of r²SCAN on nine mostly stiff crystals without moments, the gap's dE/d ln V was on average 1.0 eV from the measured one and its dE/dP 7 meV per GPa, though a soft crystal's error per GPa can be many times that, and those tests say nothing of a magnet's slopes."}, "notes": ["The remaining notes are on the crystal's structure and ground state.", "In our tests on oxides, the gap in r²SCAN with a U missed measured ones by 0.5 eV on average, and was about as often too wide as too narrow.", "r²SCAN+U can choose the wrong magnetic order, or give one to a crystal that really has none."], "caution": "The crystal's structure or ground state is in some doubt; see the notes after the results.", "structure": {"cell": {"a": 10.361, "b": 6.146, "c": 10.282, "beta": 106.91}, "sites": [["Fe", "4a", 0, 0, 0], ["Fe", "4c", 0.25, 0.25, 0], ["Fe", "8f", 0.1842, 0.2514, 0.3078], ["Ti", "4b", 0, 0.5, 0], ["Ti", "4e", 0, 0.7635, 0.25], ["O", "8f", 0.1083, 0.2592, 0.1032], ["O", "8f", 0.1094, 0.4828, 0.8736], ["O", "8f", 0.1114, 0.2752, 0.6215], ["O", "8f", 0.1178, 0.0326, 0.8598]], "relaxed_in": "r²SCAN+U (U = 2.5 eV on Fe and 1.4 eV on Ti)", "starting_structure": "a calculated one from the Materials Project"}, "values": {"gap_slope_with_pressure_meV_per_GPa": -8.9, "gap_slope_with_log_volume_eV": 1.42, "least_direct_gap_slope_with_log_volume_eV": 1.16, "log_moment_slope_with_log_volume": 0.08, "hydrostatic_bulk_modulus_GPa": 159}, "measured": ["Measured on Fe2TiO4 (spinel, Fd-3m): bulk modulus 147 GPa."], "ground_state": {"method": "r²SCAN+U", "program": "dft", "energy_above_hull_meV_per_atom": 9, "band_gap_eV": 1.3, "magnetic_order": "ferrimagnetic"}, "notes_on_the_results": {"notes": ["With 2% less and more volume (steps of 0.02 in ln V), and the shape and atoms relaxed, in the same magnetic order, the pressure changes by +3.30 and −3.06 GPa, which is a bulk modulus of 159 GPa. Each 1% of volume changes a by 0.41%, b by 0.24% and c by 0.43%, and the angles too.", "The r²SCAN+U gap changes by −28 meV when squeezed and by +29 meV when stretched, so dE/d ln V is 1.42 eV and dE/dP is −8.9 meV per GPa.", "The least direct gap changes by −23 meV when squeezed and by +24 meV when stretched, so its dE/d ln V is 1.16 eV and its dE/dP is −7.3 meV per GPa.", "The integral of the spin density's size, which is 1.10 μB per atom, changes by −0.17% when squeezed and by +0.16% when stretched, so d ln m/d ln V is 0.08.", "The remaining notes are on the crystal's structure and ground state.", "The lowest calculated mixture of competing phases rests on the fitted energy of Fe, with which that metal's compounds are usually off by 0.1 eV for each of its atoms, and seldom by over 0.3. Alloys and other metal-rich compounds of Fe are left out in r²SCAN+U, and one of them might lower the mixture."]}, "run_times": {"this_property": ["r²SCAN+U relaxation in a fixed cell, 7 runs (28 atoms, 120 k-points, spin-polarised): from 72 s (2 steps) to 2.5 min (5 steps) on 16 vCPUs (AMD EPYC), summing to 13 min.", "r²SCAN+U single point with band energies, 3 runs (28 atoms, 120 k-points, bands at 42 k-points, spin-polarised): 45 to 53 s each on 16 vCPUs (AMD EPYC), summing to 2.5 min.", "Together these used 4.2 vCPU-hours."]}}